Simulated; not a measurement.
{"formula": "Zn4B6O13", "space_group": "I-43m", "property": "Pockels effect", "method": {"name": "r²SCAN perturbation theory for χ⁽²⁾, the Raman tensors, the Born charges and the vibrations at Γ, in a clamped cell at 0 K and at low optical frequency", "program": "The DFT code, with our own scripts for combining those by Veithen, Gonze and Ghosez's formula", "known_error": "In our tests on ten bulk crystals with gaps over 1.5 eV in r²SCAN, a main entry was typically 16% from the measured one and 0.6 to 1.3 times it, but three or four times off against films of AlN and GaN, and other entries were rougher."}, "notes": ["r is in Voigt's notation, with x, y and z along a, b and c. Symmetry gives the entries that aren't listed, and all change sign in the inverted crystal.", "Each largest value is over all polarisations of the light and directions of the field. The field's sense, which isn't given, is the one that makes r positive, and its parts' signs follow that.", "A field E changes the refractive index n by −n³rE/2.", "A direction in square brackets is a lattice vector's.", "r²SCAN can make the gap of an oxide of Zn far too narrow and the electrons' response too large, as in our tests it made ZnO's d₃₃ three times what Zu et al. (arXiv:2304.14532) measured.", "The remaining notes are on the crystal's structure and ground state.", "The gap in r²SCAN is typically 20 to 30% too narrow, by our tests."], "values": {"largest_r_pm_per_V": 0.15, "largest_n3r_pm_per_V": 0.81, "largest_n3r_over_the_permittivity_along_the_field_pm_per_V": 0.11, "of_the_largest_r": {"light_polarised": "along [111]", "field": "along [111]", "electrons_part_pm_per_V": -0.41, "ions_part_pm_per_V": 0.55, "clamped_permittivity_along_the_field": 7.33, "vibrations_that_give_most": [{"frequency_cm-1": 196, "part_pm_per_V": 0.45, "kinetic_energy": "56% on O and 35% on Zn"}, {"frequency_cm-1": 180, "part_pm_per_V": 0.1, "kinetic_energy": "88% on Zn and 11% on O"}, {"frequency_cm-1": 470, "part_pm_per_V": -0.08, "kinetic_energy": "93% on O"}]}, "r_pm_per_V": {"r41": 0.13}, "electrons_parts_pm_per_V": {"r41": -0.35}, "ions_parts_pm_per_V": {"r41": 0.48}, "refractive_index": 1.764}, "measured": ["Measured: refractive index 1.7464 (at 589 nm)."], "structure": {"cell": {"a": 7.462}, "sites": [["Zn", "8c", 0.1527, 0.1527, 0.1527], ["B", "12d", 0.25, 0.5, 0], ["O", "2a", 0, 0, 0], ["O", "24g", 0.14, 0.14, 0.4151]], "relaxed_in": "r²SCAN", "starting_structure": "a measured one from the Crystallography Open Database"}, "ground_state": {"method": "r²SCAN", "program": "dft", "energy_above_hull_meV_per_atom": 0, "magnetic_order": "none"}, "notes_on_the_results": {"notes": ["The electrons' response keeps r²SCAN's own gap, which is about 4.1 eV on its k-mesh, though a mesh can miss the band edges. The cell is clamped, as above its acoustic resonances, so the part that a piezoelectric strain adds is left out.", "The product n³r is largest for about the same light and field as r.", "The ratio of n³r to the clamped permittivity along the field is largest for about the same light and field as r."]}, "run_times": {"this_property": ["r²SCAN DFPT Raman tensors and χ⁽²⁾ with their ground state (23 atoms, 3×3×3 k-mesh, further k-points of its own for the field's response): 48 s on 16 vCPUs (AMD EPYC).", "r²SCAN DFPT Γ-point phonons, permittivity and Born charges with their ground state (23 atoms, 4×4×4 k-mesh, further k-points of its own for the field's response): 81 s on 4 vCPUs (AMD EPYC 9R45).", "Together these used 18 vCPU-minutes."]}}